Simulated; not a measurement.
{"formula": "NaCdInBr6", "space_group": "P312", "property": "spin–orbit splittings at the band edges", "method": {"name": "r²SCAN with spin–orbit coupling", "program": "dft", "known_error": "In our tests on 11 semiconductors with no atom heavier than tellurium, r²SCAN's split-off energies were typically 5% under the measured ones (in Carrier and Wei, arXiv:cond-mat/0403409), while its gaps are usually too narrow, and its spin splittings have had only one test against measurement (Sakano et al., arXiv:1205.3005)."}, "notes": ["The bands, and so the gap, were made self-consistent with spin–orbit coupling, with no atom moved.", "Coordinates of k are in the reciprocal axes of the conventional cell.", "The remaining notes are on the crystal's structure and ground state.", "The gap of a halide in r²SCAN+rVV10 is typically 25 to 35% too narrow, by our tests."], "values": {"r²SCAN_gap_without_the_coupling_eV": 2.94, "r²SCAN_gap_with_the_coupling_eV": 2.81, "valence_top_at": "near k = (0, 0, 0.38)", "conduction_bottom_at": "Γ", "valence_spin_splitting_meV": 57, "valence_spin_splitting_coefficient_α_eV_Å": 0.25, "conduction_spin_splitting_meV": 0, "conduction_spin_splitting_coefficient_α_eV_Å": "under 0.05"}, "structure": {"cell": {"a": 6.912, "c": 6.44}, "sites": [["Na", "1a", 0, 0, 0], ["Cd", "1d", "1/3", "2/3", 0.5], ["In", "1f", "2/3", "1/3", 0.5], ["Br", "6l", 0.3576, 0.0083, 0.7419]], "relaxed_in": "r²SCAN+rVV10", "starting_structure": "a calculated one from the Alexandria database"}, "ground_state": {"method": "r²SCAN+rVV10", "program": "dft", "energy_above_hull_meV_per_atom": 15, "magnetic_order": "none"}, "notes_on_the_results": {"notes": ["Without the coupling, neither edge is a threefold level that lies clear of the other bands, so no split-off energy is given.", "Spins at the valence edge: the band's two branches lie 57 meV apart. The edge lies 0.122 Å⁻¹ from A, where time reversal makes them meet, and 15 meV higher than the band there. Near A they part by 2αk, with a linear coefficient α of 0.25 eV Å along [0 0 1] and next to nothing across it. The spins keep mostly to one axis, along [0 0 1]. Their component along it makes up 100% of their squared length, with each direction of k weighted by its splitting squared. Rashba's pattern makes up 0% of the spins' squared length, with the same weights.", "Spins at the conduction edge: the band's two branches lie within 1 meV of each other. Near Γ they have no splitting that is linear in k, or one with a coefficient under 0.05 eV Å."]}, "run_times": {"this_property": ["r²SCAN single point, 2 runs (9 atoms): 8 s (150 k-points) and 13 s (4×4×4 k-mesh) on 4 vCPUs.", "r²SCAN single point with band energies, 3 runs (9 atoms, 4×4×4 k-mesh): from 5 s (bands at 12 k-points) to 16 s (bands at 28 k-points) on 4 vCPUs, summing to 31 s.", "r²SCAN+SOC single point with band energies (9 atoms, 4×4×4 k-mesh, with a search for the band edges over many further k-points): 32 s on 16 vCPUs (Intel Xeon).", "Together these used 12 vCPU-minutes."]}}